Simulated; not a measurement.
{"formula": "BaSrCu2P2", "space_group": "P-3m1", "property": "optical response and colour of a metal", "method": {"name": "r²SCAN", "program": "dft", "known_error": "In our tests on 21 metals, its reflectance near 633 nm missed the measured one by 4 percentage points in the median, but by 19 to 28 in copper, TiN and AuAl₂, and in an earlier test by 38 in VN."}, "notes": ["The spectrum is that of independent particles, without local fields or spin–orbit coupling. The free electrons' damping isn't calculated, but taken as 0.1 eV. The transitions between bands are smeared by 0.1 eV, and their lifetimes, which would smooth peaks and dips, are left out.", "A reflectance is a flat surface's at normal incidence, and the colour is that of its mirror reflection in daylight. They and ε are means over polarisations. The film is free-standing and has that mean ε, and the sunlight is AM1.5G. The sphere is far smaller than the wavelength, and a value for a range is a mean over photon energy.", "r²SCAN puts the filled d bands of Cu too high, so any transitions from them begin too low, in a true metal by some tenths of an eV."], "caution": "Some of these results are doubtful; see the notes after them.", "values": {"unscreened_plasma_energy_of_free_electrons_eV": null, "polarisation_of_plasmon_and_onset": "none, as they are those of the mean ε", "lowest_plasmon_eV": null, "interband_onset_eV": null, "reflectance_percent": {"450 nm": 41, "550 nm": 41, "633 nm": 37, "650 nm": 37}, "permittivity_at_633_nm": {"ε1": 13, "ε2": 7.8}, "interband_ε2": {"0.5 eV": 0.23, "0.75 eV": 0.5, "1 eV": 0.05, "1.25 eV": 1.4, "1.5 eV": 4.0, "2 eV": 7.7, "3 eV": 11, "5 eV": 6.0}, "colour_CIELAB": {"L*": 70, "a*": -4, "b*": -1, "C*": 4}, "sunlight_absorbed_by_an_opaque_piece_percent": 65, "daylight_through_a_10_nm_film_percent": 34, "width_of_hyperbolic_range_eV": 0.13, "absorption_of_a_small_sphere_in_water_um2_per_um3": {"400 to 700 nm": 10, "700 to 1350 nm": 1.2}, "mean_interband_ε2_from_800_to_2500_nm": 1.1}, "structure": {"cell": {"a": 4.144, "c": 8.866}, "sites": [["Ba", "1a", 0, 0, 0], ["Sr", "1b", 0, 0, 0.5], ["Cu", "2d", "1/3", "2/3", 0.2619], ["P", "2d", "1/3", "2/3", 0.738]], "relaxed_in": "r²SCAN", "starting_structure": "a calculated one from the Open Quantum Materials Database"}, "ground_state": {"method": "r²SCAN", "program": "dft", "energy_above_hull_meV_per_atom": 2, "magnetic_order": "none"}, "notes_on_the_results": {"notes": ["In this method it is a semimetal, whose few free carriers depend on how the Fermi level is smeared. Their plasma energy comes out about 1.3 eV (1.5 across c and 0.6 along c), which is too rough to count as a value, and the plasmon gets none either.", "Up to 8 eV, the mean ε₂ of the transitions between bands has local peaks of 13 at 2.5 eV, 9.8 at 4.2 eV and 7.0 at 6.2 eV. It is already over 1 at 0.3 eV, the lowest energy that is looked at, so no onset is given. But it falls under 1 higher up. Counting only energies below 5 eV, it stays there longest from 0.43 eV, and that stretch ends at 1.22 eV.", "At 633 nm, depending on the polarisation, it reflects 38% across c and 34% along c, a contrast of 4 points.", "The absorption of a small sphere of it in water has no strong, clear peak between 0.5 and 5 eV, but rises to 59 μm² per μm³ by 5 eV. The sphere's plasmon needs ε₁ near −3.5 and a small ε₂.", "From 0.3 eV, the lowest energy that is looked at, to 0.43 eV the crystal is hyperbolic: ε₁ is negative for one polarisation and positive for another, and in both larger in size than ε₂. The loss matters least at 0.36 eV, where ε is −11 + 8.5i across c and 6.7 + 0.85i along c. Its upper end is set by the negative ε₁, and just beyond it ε is −3.4 + 3.7i across c."]}, "run_times": {"this_property": ["r²SCAN single point with independent-particle optics (6 atoms, 540 k-points, 48 empty bands, k·p interpolation between the k-points): 19 min on 4 vCPUs (AMD EPYC)."]}}